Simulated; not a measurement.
{"formula": "C18H32Cl2N12O4Zn", "space_group": "P-1", "property": "refractive index and optical absorption", "method": {"name": "r²SCAN+rVV10 by independent particles, moved to HSE06's gap, without excitons, local fields, phonons or spin–orbit coupling", "program": "dft", "known_error": "In our tests on three crystals of molecules or rare-gas atoms the refractive index was 6 to 9% too high, partly because their relaxed cells are denser than the measured ones."}, "notes": ["The onsets rest on HSE06's gap, which is too narrow in such crystals, and leave out excitons, which lower a real edge and so take back much of that error, or reverse it. In our two tests, that gap lay 0.3 and 0.4 eV above the measured edge of absorption.", "Coordinates of k are in the reciprocal axes of the conventional cell.", "The remaining notes are on the crystal's structure and ground state.", "In a crystal of molecules, the gap in r²SCAN+rVV10 was typically 35 to 45% narrower than by G₀W₀ in our tests."], "caution": "The crystal's structure or ground state is in some doubt; see the notes after the results.", "structure": {"cell": {"a": 8.439, "b": 8.301, "c": 10.727, "alpha": 71.99, "beta": 80.18, "gamma": 67.61}, "sites": [["Zn", "1a", 0, 0, 0], ["C", "2i", 0.1082, 0.4823, 0.7666], ["C", "2i", 0.1297, 0.3329, 0.8715], ["C", "2i", 0.0695, 0.6514, 0.2389], ["C", "2i", 0.1628, 0.0775, 0.2116], ["C", "2i", 0.2538, 0.9153, 0.7613], ["C", "2i", 0.3046, 0.6679, 0.9176], ["C", "2i", 0.3124, 1.0443, 0.2638], ["C", "2i", 0.3641, 0.9022, 0.1105], ["C", "2i", 0.4202, 0.6295, 0.815], ["O", "2i", 0.0353, 0.8076, 0.5243], ["O", "2i", 0.3432, 0.6489, 0.4068], ["N", "2i", -0.0182, 0.7503, 0.133], ["N", "2i", 0.0187, 0.5097, 0.3013], ["N", "2i", 0.2017, 0.8472, 0.883], ["N", "2i", 0.196, 0.9882, 0.116], ["N", "2i", 0.3845, 0.7876, 0.717], ["N", "2i", 0.4387, 0.9342, 0.1975], ["H", "2i", 0.0289, 0.081, 0.5355], ["H", "2i", 0.035, 0.1588, 0.2371], ["H", "2i", 0.1707, 0.5805, 0.7342], ["H", "2i", 0.0636, 0.4117, 0.3846], ["H", "2i", 0.1463, 0.762, 0.4767], ["H", "2i", 0.2134, 0.2828, 0.9511], ["H", "2i", 0.1674, 0.6789, 0.2728], ["H", "2i", 0.2033, 0.054, 0.7039], ["H", "2i", 0.2868, 0.5792, 1.0121], ["H", "2i", 0.3588, 0.5219, 0.4509], ["H", "2i", 0.3384, 0.0849, 0.3421], ["H", "2i", 0.4342, 0.8189, 0.0453], ["H", "2i", 0.4371, 0.1284, 0.7786], ["H", "2i", 0.4385, 0.6741, 0.4268], ["H", "2i", 0.4521, 0.8031, 0.6273], ["H", "2i", 0.5193, 0.5068, 0.8009], ["Cl", "2i", 0.3534, 0.256, 0.5248]], "relaxed_in": "r²SCAN+rVV10", "starting_structure": "a measured one from the Crystallography Open Database"}, "values": {"refractive_index_at_long_wavelengths": 1.66, "electronic_permittivity": 2.77, "refractive_index_at_589_nm": 1.69, "refractive_index_at_589_nm_by_polarisation": {"at 28° from b": 1.67, "at 27° from c": 1.68, "at 48° from a": 1.71}, "birefringence_at_long_wavelengths": 0.04, "birefringence_at_589_nm": 0.042, "abbe_number": 38, "onset_of_direct_absorption_at_1_per_μm_eV": 5.66, "onset_above_band_gap_eV": 0.15, "onset_of_direct_absorption_at_10_per_μm_eV": 5.86, "direct_absorption_at_589_nm_per_μm": 0, "efficiency_of_an_ideal_solar_cell_0.5_μm_thick_by_direct_absorption_percent": 0.0}, "ground_state": {"method": "r²SCAN+rVV10", "program": "dft", "energy_above_hull_meV_per_atom": 160, "magnetic_order": "none"}, "notes_on_the_results": {"notes": ["Every transition is moved up by 0.88 eV, which makes the least direct gap 5.56 eV, as in HSE06. The band gap in HSE06 is 5.52 eV, and without phonons nothing is absorbed between the two.", "The transition across r²SCAN+rVV10's least direct gap, at the zone-boundary point k = (0, 0, 0.5), is forbidden or nearly so: its Kane energy 2|p|²/m is under 0.01 eV. The first transition at that point whose mean Kane energy is 1 eV or more lies 0.32 eV higher.", "Some polarisation reaches 1 per μm at 5.64 eV, and at 5.80 eV all of them do, a spread of 0.16 eV. The first polarisation lies at 29° from a and the last at 49° from a, 77° apart.", "Up to 13 eV, the mean ε₂, smoothed by 0.1 eV, has 5 peaks, of which the lowest in energy and the most prominent are 2.7 at 6.2 eV, 2.6 at 7.1 eV, 2.8 at 7.8 eV and 2.2 at 8.6 eV.", "The remaining notes are on the crystal's structure and ground state.", "The crystal's relaxation moved far from the starting structure.", "Its volume ends 9% smaller and its cell's b ends 9% shorter than in the measured structure from which it began. The calculation leaves out thermal and zero-point expansion."]}, "run_times": {"this_property": ["HSE06 single point with band energies (69 atoms, 12 k-points, bands at 6 k-points): 45 s on 32 vCPUs (Intel Xeon).", "r²SCAN+rVV10 single point with independent-particle optics (69 atoms, 36 k-points, 270 bands, k·p interpolation between the k-points): 74 s on 16 vCPUs (Intel Xeon).", "r²SCAN+rVV10 single point with independent-particle optics (69 atoms, 36 k-points, 1 k-point for the optics, 110 empty bands): 67 s on 16 vCPUs (Intel Xeon).", "Together these used 62 vCPU-minutes."]}}